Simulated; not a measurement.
{"fragment": "H", "formula": "H", "covered_by": "I*, 8 in the cell, or 6.9 a nm²", "face": "NiSi₂(111)", "about": "Part of a network of reactions for the thermal atomic layer deposition of NiSi2 on itself. The slab was cut from the crystal at rev-vdW-DF2's lattice (a = 5.437 Å), and is 10.9 Å thick, with its lowest 50% of atoms held and Si outermost. In rev-vdW-DF2 it had the lowest surface energy of 18 endings of 9 low-index faces that aren't polar, each in its smallest cell, at chemical potentials midway between those of the film's equilibria with its two neighbouring solids. In rev-vdW-DF2's tests of this slab with Cl, CO and an adatom, a finer k-mesh than the energies' moved an energy of adsorption by up to 0.02 eV (2.5%), a wider cell (where the site was the same) by 0.009 eV (1.1%), and more held layers by 0.01 eV (1.2%), where the percentages are of those energies' mean size.", "method": "Plane-wave PAW DFT in our DFT code. rev-vdW-DF2 made the structures and vibrations, from starts that learned potentials proposed, and r²SCAN+rVV10, optB88-vdW and RPBE are single points on those structures. optB88-vdW is close kin to rev-vdW-DF2, so their agreement shows little. RPBE has no dispersion, so it binds large fragments too weakly, to the slab and to each other. A star marks what is adsorbed. Energies are electronic, with no zero-point energy unless they say so. PET-MAD ran with D3 dispersion. The slab is Ni36Si72, with its lowest 54 atoms held, in a cell of 1.15 nm² by 27.5 Å, with a dipole correction. Its k-mesh is 2×2 shifted for structures and 3×3 shifted for energies, which are extrapolated from a Gaussian smearing of 0.2 eV. Each energy had a search for lower electronic states. rev-vdW-DF2's also tested for a magnet, and the other methods have spin only where it found one. In a bond or a structure the slab's atoms are marked (s) and the layer's (l), and z is from the slab's highest atom under the layer alone. Atoms count as bonded within 1.22 times the sum of their covalent radii plus 0.1 Å, and hollows of different stacking aren't told apart. Wavenumbers are with the slab held still, so by the reduced mass the stretch of a bond to one of its atoms is too low, by up to about half where that atom is much the lighter. The layer is held still too, so the stretch of a heavy atom's bond to one of its light atoms can be several times too low. The layer's copies are spectators, and whatever the equation names is added to them. Every structure has that same count, which stay whole on the slab but are arranged anew, and its energy is taken against the layer alone, as its own search arranged it, which needn't be the lowest way. What is added can squeeze the spectators into the rest of a small cell, which can cost more than on a wide face at this coverage. Only a metal atom that is added, bare or in a complex, may bond to spectators, and not if one of its ligands is their like. Any other bond to one counts as another species, and so as another step. Whether such a layer would form, or last at a process's temperature, isn't tested here.", "the_layer_alone_in_rev-vdW-DF2": {"copies_by_their_bonds": {"I to 1 Si": 8}}, "known_errors": ["Against 9 binding energies of H, O and small molecules on Ru, Rh and Ir, derived from measurements, the mean absolute error was 0.33 eV (29% of the mean size) in rev-vdW-DF2, 0.49 (43%) in r²SCAN+rVV10, 0.33 (29%) in optB88-vdW and 0.29 (25%) in RPBE. In rev-vdW-DF2, all of them were too strong. RPBE's error is mostly that of NH₃ and two alkanes, which it binds too weakly or not at all. In rev-vdW-DF2, 7 differences between them of over 0.2 eV (0.61 on average) were 25% off, and 100% had the right sign. So rev-vdW-DF2 missed our pass mark (0.2 eV and 25%, with differences under 50% off and 85% right in sign). Trends between faces are barely tested. No measured case had a halogen, a precursor or a large ligand, or was on Mo or a compound.", "That check is of clean faces. Among spectators only two values were checked, water's binding among O on Ru and CO's barrier to burning among O on Rh (with 0.44 of a layer, against the measured 0.5), and the mean absolute error was 0.18 eV (20% of the mean size) in rev-vdW-DF2, 0.33 (37%) in r²SCAN+rVV10, 0.18 (21%) in optB88-vdW and 0.27 (30%) in RPBE. These are too few for a pass.", "A lower arrangement may exist. A fragment that is no step's reactant has seldom had such a start.", "Of 161 random states and tops on covered faces, a search twice as long from another seed found one lower by over 0.1 eV for 29 (18%), by 1.12 eV at most, and only a higher one for 25. It found one for 1 of the 2 that had none.", "In 14 random cases with no spin in the narrower cells, VASP's r²SCAN+rVV10 gave the saddles' heights over their two ends within 0.008 eV of this program's on average (1.0% of their mean size), and 0.04 eV at worst."], "search": "The learned potential PET-MAD relaxed 65 starts, and then 32 changes to the lowest. Some were set aside, as it bonded to a spectator (5 starts); a spectator rose out of contact with the slab (3 starts). Another learned potential relaxed the lowest again. DFT relaxed 2 of the proposed structures.", "reaction": "0.5 H2(g) → H*", "its_energy_eV": {"covered": {"rev-vdW-DF2": -0.26, "r²SCAN+rVV10": -0.42, "optB88-vdW": -0.26, "RPBE": -0.13, "range": "0.29 eV, 108% of their mean size (0.16 eV without RPBE)", "signs": "agree"}, "clean": {"rev-vdW-DF2": -0.28, "r²SCAN+rVV10": -0.42, "optB88-vdW": -0.3, "RPBE": -0.22}}, "rise_from_the_clean_face_eV": {"rev-vdW-DF2": 0.03, "r²SCAN+rVV10": 0.0, "optB88-vdW": 0.04, "RPBE": 0.09, "range": "0.09 eV, of values near zero (0.04 eV without RPBE)", "signs": "too near zero to tell"}, "in_rev-vdW-DF2": {"bonded": "H to 1 Si", "bonded_on_the_clean_face": "H to 1 Si", "bonds_to_the_slab_Å": {"H1–Si(s)": [1.5]}, "bader_charge_e": -0.58, "work_function_eV": {"the_layer_alone": 4.98, "with_it": 4.97}, "wavenumbers_cm-1": "481 482 2048", "to_the_nearest_spectators_Å": ["H1–I(l) 3.90", "H1–I(l) 3.90", "H1–I(l) 3.90"], "structure_Å": "H1 0.00 0.00 1.44; Si(s) 0.00 0.00 -0.06; I(l) 1.88 3.26 2.46; I(l) -1.88 -3.26 2.46; I(l) 3.76 0.00 2.45"}, "run_times": ["a search for a fragment's layers with the learned potential PET-MAD (119 atoms): 1,634 s on 16 vCPUs (AMD EPYC).", "anneals by molecular dynamics, and relaxations with a learned potential, and not DFT (116 atoms): 94 s on one shared H100.", "relaxations with a learned potential, and not DFT, 2 runs (116 to 117 atoms): 1 s each on one shared H100.", "rev-vdW-DF2 relaxation of a slab in our DFT code, 3 runs (116 to 117 atoms): 158 to 257 s each on 16 vCPUs (Intel Xeon).", "rev-vdW-DF2 single point on a slab in our DFT code, with a search for lower electronic states, 3 runs (116 to 117 atoms): 65 to 636 s each on 16 vCPUs (AMD EPYC, Intel Xeon).", "a search for a fragment's poses with the learned potential PET-MAD (109 atoms): 85 s on 16 vCPUs (AMD EPYC).", "a search for a fragment's poses among spectators with the learned potential PET-MAD (117 atoms): 286 s on 16 vCPUs (Intel Xeon).", "r²SCAN+rVV10 single point on a slab in our DFT code, with a search for lower electronic states, 2 runs (116 to 117 atoms): 217 to 238 s each on 16 vCPUs (AMD EPYC).", "optB88-vdW single point on a slab in our DFT code, with a search for lower electronic states, 2 runs (116 to 117 atoms): 49 to 79 s each on 16 vCPUs (AMD EPYC).", "RPBE single point on a slab in our DFT code, with a search for lower electronic states, 2 runs (116 to 117 atoms): 91 to 93 s each on 16 vCPUs (AMD EPYC, Intel Xeon).", "rev-vdW-DF2 force constants of an adsorbate by finite differences in our DFT code (117 atoms): 101 s on 16 vCPUs (AMD EPYC)."]}